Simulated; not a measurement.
{"formula": "Ca2AlGeP", "space_group": "P2_1/m", "property": "electric field gradients and quadrupole couplings", "method": {"name": "r²SCAN", "program": "dft", "known_error": "In our tests on 74 crystals, 83 quadrupole couplings of various elements lay typically 10% from the measured ones, and within 25% four times in five, though small ones can be far off."}, "notes": ["The gradients are for atoms at rest. Vzz is the tensor's principal value of largest size. A coupling is the size of eQVzz/h, for the isotope's tabulated quadrupole moment Q (Stone, IAEA, INDC(NDS)-0833, 2021). A site's number counts its element's sites in the structure's order."], "caution": "Some of these results are doubtful; see the notes after them.", "structure": {"cell": {"a": 6.63, "b": 4.219, "c": 8.521, "beta": 94.52}, "sites": [["Ca", "2e", 0.1444, 0.25, 0.3533], ["Ca", "2e", 0.2387, 0.25, 0.915], ["Al", "2e", 0.5215, 0.25, 0.636], ["Ge", "2e", 0.699, 0.25, 0.3742], ["P", "2e", 0.7692, 0.25, 0.8594]], "relaxed_in": "r²SCAN", "starting_structure": "a calculated one from the Alexandria database"}, "values": {"sites": {"Ca1": {"Vzz_1e21_V_per_m2": 1.49, "asymmetry": 0.12, "isotope": "43Ca", "quadrupole_coupling_size_MHz": 1.47, "highest_NQR_line_MHz": 0.315}, "Ca2": {"Vzz_1e21_V_per_m2": 2.55, "asymmetry": 0.02, "isotope": "43Ca", "quadrupole_coupling_size_MHz": 2.52, "highest_NQR_line_MHz": 0.54}, "Al": {"Vzz_1e21_V_per_m2": 0.59, "asymmetry": 0.94, "Vzz_axis": "along c", "isotope": "27Al", "quadrupole_coupling_size_MHz": 2.09, "highest_NQR_line_MHz": 0.558}, "Ge": {"Vzz_1e21_V_per_m2": 2.45, "asymmetry": 0.73, "isotope": "73Ge", "quadrupole_coupling_size_MHz": 11.6, "highest_NQR_line_MHz": 1.85}, "P": {"Vzz_1e21_V_per_m2": 4.57, "asymmetry": 0.72}}}, "ground_state": {"method": "r²SCAN", "program": "dft", "energy_above_hull_meV_per_atom": 36, "magnetic_order": "none"}, "notes_on_the_results": {"notes": ["By Löwdin's projections, Al's p orbital along the axis of Vzz holds 0.63 electrons, and the two across it 0.68 each on average. These counts move charge from anions to cations, so they compare only between sites with like neighbours, and to about 0.03 electron. In our tests an imbalance of under 0.2 electron followed the gradient poorly.", "Where the asymmetry is near 1, Vzz's sign and axis say little.", "The remaining notes are on the crystal's structure and ground state.", "In r²SCAN, a gap as narrow as this crystal's is often half the real one, or less."]}, "run_times": {"this_property": ["r²SCAN single point with electric field gradients (10 atoms, 168 k-points): 10 s on 4 vCPUs (AMD EPYC).", "r²SCAN single point (10 atoms, 168 k-points): 15 s on 4 vCPUs (AMD EPYC).", "Together these used 1.7 vCPU-minutes."]}}